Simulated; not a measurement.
{"formula": "Mg3Pd5", "space_group": "Cmmm", "property": "relaxed structure and formation energy", "method": {"name": "r²SCAN", "program": "dft", "known_error": "On alloys and other crystals with few anions or none in our tests, it missed measured formation enthalpies by 0.05 eV per atom and volumes by 1.5% on average. Its competing phases and elements may have used any of our builds. Put on one zero, their energies agreed within 0.13 meV per atom in nine of ten, but about one magnetic run in fifty ended in another state."}, "notes": ["A learned potential took the relaxation's first steps, and DFT finished it. No distortion of lower symmetry was looked for, except any that an order of spins or orbitals brings, so the crystal may be unstable against one.", "The hull is built from a list of measured and predicted phases of these elements, in the same method. Most of those were relaxed by a learned potential and then loosely by DFT, which in a few left the potential's cell as it was.", "In our tests the cohesive energies of 22 transition metals missed by 0.4 eV per atom on average, and a compound carries its elements' errors in proportion.", "The states at the Fermi level are averaged over about 0.1 eV.", "A label such as Mg1 counts that element's sites, in the structure's order.", "The formation energy is relative to hcp Mg and fcc Pd (ferromagnetic in r²SCAN, unlike the real metal; the moments lower that metal by about 10 meV per Pd atom)."], "structure": {"cell": {"a": 7.093, "b": 8.3, "c": 4.184}, "sites": [["Mg", "2a", 0, 0, 0], ["Mg", "4j", 0, 0.2772, 0.5], ["Pd", "2b", 0.5, 0, 0], ["Pd", "4e", 0.25, 0.25, 0], ["Pd", "4h", 0.2237, 0, 0.5]], "relaxed_in": "r²SCAN", "before_relaxation": {"source": "a calculated one from the Alexandria database", "space_group": "Cmmm", "cell": {"a": 7.154, "b": 8.407, "c": 4.215}, "sites": [["Mg", "2a", 0, 0, 0], ["Mg", "4j", 0, 0.2779, 0.5], ["Pd", "2b", 0.5, 0, 0], ["Pd", "4e", 0.25, 0.25, 0], ["Pd", "4h", 0.223, 0, 0.5]]}}, "values": {"formation_energy_eV_per_atom": -0.628, "energy_above_hull_meV_per_atom": 0, "cohesive_energy_eV_per_atom": 3.83, "band_gap_eV": 0.0, "states_at_fermi_level_per_eV_per_atom": 0.29, "unenhanced_sommerfeld_coefficient_mJ_per_K2_per_mol_of_atoms": 0.68, "density_g_per_cm3": 8.16, "volume_Å3_per_atom": 15.39, "magnetic_order": "none", "dimensions_of_bonding": 3, "is_polar": false, "nearest_neighbours_Å": {"Mg–Pd": 2.63, "Pd–Pd": 2.73}, "neighbours": {"Mg1": "8 Pd (4 at 2.63 and 4 at 2.73 Å) and 4 Mg at 3.11 Å", "Mg2": "10 Pd (2 at 2.69, 4 at 2.75 and 4 at 2.79 Å) and 2 Mg at 3.11 Å", "Pd1": "8 Pd (4 at 2.73 and 4 at 2.87 Å) and 4 Mg at 2.79 Å [cuboctahedron]", "Pd2": "6 Mg (2 at 2.73 and 4 at 2.75 Å) and 6 Pd (2 at 2.73 and 4 at 2.95 Å) [cuboctahedron]", "Pd3": "6 Mg (2 at 2.63, 2 at 2.69 and 2 at 2.79 Å) and 6 Pd (2 at 2.87 and 4 at 2.95 Å)"}, "lowest_mixture_of_other_formulas": [{"formula": "Mg2Pd3", "space_group": "C2/m", "share_of_atoms": 0.625, "formation_energy_eV_per_atom": -0.652, "structure_is_by_analogy": true}, {"formula": "MgPd2", "space_group": "Pnma", "share_of_atoms": 0.375, "formation_energy_eV_per_atom": -0.587, "structure_is_from": "the Materials Project"}], "energy_above_that_mixture_meV_per_atom": 0}, "notes_on_the_results": {"notes": ["Another structure of this formula, one from the Materials Project in space group Pbam, is level with the crystal, and has nearly the same volume.", "No lower state came from starting with parallel spins.", "Its electrons could fill whole bands, but these overlap the next by at least 1.89 eV."]}, "run_times": {"relaxation_and_ground_state": ["The learned potential PET-MAD, first guess at the structure, which DFT may not use (8 atoms): 18 s on 4 vCPUs (AMD EPYC).", "r²SCAN single point, 5 runs (8 atoms): from 9 s (250 k-points, light settings) to 21 s (686 k-points) on 4 vCPUs (AMD EPYC), summing to 72 s.", "r²SCAN relaxation (8 atoms, 336 k-points, 5 steps): 6 s on 16 vCPUs (AMD EPYC).", "r²SCAN single point with band energies (8 atoms, 360 k-points, bands at 275 k-points): 10 s on 16 vCPUs (AMD EPYC).", "Together these used 10 vCPU-minutes."]}}